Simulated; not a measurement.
{"formula": "Sr4CoIr3O12", "space_group": "P-1", "property": "orbital make-up of the electronic states", "method": {"name": "r²SCAN+U (U = 2.3 eV on Co), with Löwdin's projections of the states", "program": "our DFT code", "known_error": "In our tests on eleven compounds of Cr to Ni, VASP's U, which acts on other orbitals than our DFT code's, gave the d states 1 to 9 points more of the valence edge, in one made the lowest empty state another band's, and moved the d states' centre up by up to 0.4 eV and the anion's p down by up to 0.6 in the five where those were compared, while another choice of orbitals often changes a share by 10 to 60% of itself."}, "notes": ["Our DFT code projects the states on free atoms' orbitals, made orthogonal by Löwdin's method, and our own script averages over energy, so counts and shares are approximate.", "A shell's centre is the mean energy of the middle 80% of its filled states, over all its element's atoms, and its marks are the means around their 10% and 90% points. Its count includes its share of the bonds, so a formally empty shell has one too.", "What a shell has below the lowest energy that is counted, as in the 2s bands of N, O and F, is left out, so its count can be short.", "Energies are from the Fermi level, and states are counted down to −12 eV. A shell may have gaps between its marks, so its centre is a mean and needn't be a level. Weight in a distant band can pull a mark far out, and the centre too.", "The U lowers the filled states of the shell that it acts on and raises the empty ones, so these figures depend on its size.", "Densities of states are of both spins, and are converged to about 5%, except beside narrow peaks and in dips. Those at the Fermi level are averaged over about 0.1 eV, so beside a steep edge they take in its tail.", "The rest of the states lies in shells that aren't named, such as most elements' outer s, or in no orbital, as between the atoms. Most metals' empty p shells aren't projected on, so their neighbours' counts and shares take in part of that weight.", "The empty d shell of Sr is projected on for the shares, and not for the counts.", "The d shell of Sr is wide enough to take in part of the neighbours' states, so its weight at the Fermi level can be too high.", "These states are calculated without spin–orbit coupling, which would split Ir 5d.", "The remaining notes are on the crystal's structure and ground state.", "The magnetic orders were compared without spin–orbit coupling, which is strong on Ir, and can change which is lowest.", "r²SCAN+U can choose the wrong magnetic order, or give one to a crystal that really has none."], "caution": "The crystal's structure or ground state is in some doubt; see the notes after the results.", "values": {"filled_shells": {"Co 3d": {"electrons_per_atom": 7.1, "centre_eV": -3.6, "lower_mark_eV": -6.4, "upper_mark_eV": -0.9}, "Ir 5d": {"electrons_per_atom": 6.5, "centre_eV": -4.26, "lower_mark_eV": -7.3, "upper_mark_eV": -0.4}, "O 2p": {"electrons_per_atom": 5.1, "centre_eV": -3.86, "lower_mark_eV": -6.9, "upper_mark_eV": -1.3}}, "states_at_the_fermi_level_per_eV_per_atom": 0.15, "mean_states_per_eV_per_atom_in_ranges_from_the_fermi_level": {"−1.5 to 0 eV": 0.5, "−0.3 to 0 eV": 0.41, "0 to 0.3 eV": 0.2, "0 to 1.5 eV": 0.19}, "shares_at_the_fermi_level_percent": {"Ir 5d": 53, "O 2p": 38, "Co 3d": 4, "Sr 4d": 3, "the rest": 3}, "states_at_the_fermi_level_per_eV_per_atom_of_its_element": {"Sr 4d": 0.02, "Co 3d": 0.11, "Ir 5d": 0.53, "O 2p": 0.096}}, "structure": {"cell": {"a": 5.619, "b": 5.569, "c": 7.846, "alpha": 90.8, "beta": 90.16, "gamma": 89.98}, "sites": [["Sr", "2i", 0.0046, 0.5205, 0.2405], ["Sr", "2i", 0.5043, 0.0166, 0.2399], ["Co", "1a", 0, 0, 0], ["Ir", "1b", 0, 0, 0.5], ["Ir", "1e", 0.5, 0.5, 0], ["Ir", "1h", 0.5, 0.5, 0.5], ["O", "2i", 0.0452, 0.0043, 0.7425], ["O", "2i", 0.1932, 0.3051, 0.4764], ["O", "2i", 0.2485, 0.2639, 0.0232], ["O", "2i", 0.2662, 0.7533, 0.0257], ["O", "2i", 0.3039, 0.8071, 0.4722], ["O", "2i", 0.4403, 0.507, 0.7514]], "relaxed_in": "r²SCAN+U (U = 2.3 eV on Co)", "starting_structure": "a calculated one from the Materials Project"}, "ground_state": {"method": "r²SCAN+U", "program": "our DFT code", "energy_above_hull_meV_per_atom": 22, "magnetic_order": "ferromagnetic"}, "notes_on_the_results": {"notes": ["Within 1.5 eV of the Fermi level the density of states, per eV and atom and averaged over about 0.1 eV, is highest (0.70) at −0.35 eV. It stays above half of that from −1.38 to −0.12 eV. Unaveraged, it is under 0.002, as in a gap or a very light band, from about +0.93 to +1.13 eV.", "The remaining notes are on the crystal's structure and ground state.", "The electrons with a U may settle in several states, and this is the lowest that a search found in this cell.", "The crystal comes out as a metal with its U, which suits insulators: a U favours moments, and an order of charges or orbitals that would open a gap can be missed.", "Spin–orbit coupling takes the ground state's density of states at the Fermi level from 0.15 to 0.37 per eV per atom."]}, "run_times": {"this_property": ["Our DFT code, r²SCAN+U single point with density of states, 2 runs (20 atoms, 245 k-points, 1,296-point k-mesh for the density of states, spin-polarised): 5.3 to 6.7 min each on 16 vCPUs (AMD EPYC).", "Of these, the runs added for the analysis of the shells (methods run: r²SCAN+U) used 1.8 vCPU-hours.", "Of these, the runs added for the analysis of the Fermi level (methods run: r²SCAN+U) used 85 vCPU-minutes.", "A calculation may also rest on runs that weren't added for it."]}}